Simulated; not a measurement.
{"formula": "CsRb2CdH5", "space_group": "I4/mcm", "property": "point defect", "of": {"defect": "Rb on Cd's site"}, "method": {"name": "r²SCAN supercell at one k-point, searched from several starting structures in PBEsol, corrected for its size, and set against HSE06's band edges", "program": "VASP 6.6.1, with our DFT code for the band edges and the permittivity, and pydefect 0.10.1 for the correction"}, "notes": ["Charges from +3 to −1 were calculated, in a supercell of 72 atoms whose images lie 11.4 Å apart. There, at one mean-value k-point, away from Γ, VASP relaxed 19 defect structures with PBEsol, and then, with r²SCAN, the best at each charge that the defect held. A relaxation stops, often at its first step in the second functional, once it is predicted to gain under 4 meV more in the first or 8 meV in the second, and that gain is counted. One that runs out of steps may have up to 50 meV left. The size correction (after Kumagai and Oba) uses a static permittivity of 7.4 to 8.1 by axis.", "The remaining notes are on the crystal's structure and ground state.", "The gap in r²SCAN is typically 20 to 30% too narrow, by our tests."], "caution": "Some of these results are doubtful; see the notes after them.", "structure": {"cell": {"a": 8.079, "c": 12.334}, "sites": [["Cs", "4a", 0, 0, 0.25], ["Rb", "8h", 0.1804, 0.6804, 0], ["Cd", "4b", 0, 0.5, 0.25], ["H", "4c", 0, 0, 0], ["H", "16l", 0.1269, 0.6269, 0.3413]], "relaxed_in": "r²SCAN", "starting_structure": "a calculated one from the Alexandria database"}, "values": {"host_band_gap_eV": 3.79, "stable_charges": null, "transition_levels": [{"charges": "+3/+1", "above_valence_band_eV": 1.15, "below_conduction_band_eV": 2.63}, {"charges": "+1/0", "above_valence_band_eV": null, "below_conduction_band_eV": null}, {"charges": "0/-1", "above_valence_band_eV": null, "below_conduction_band_eV": null}], "formation_energy_with_fermi_level_at_valence_band_top_eV": {"+3": -2.24, "+2": -0.7, "+1": 0.07, "0": null, "-1": 4.41}, "formation_energy_with_fermi_level_in_mid_gap_eV": null, "growth_for_these_energies": {"chemical_potentials_from_elements_at_0_K_eV": {"Rb": -0.19, "Cd": -0.09}, "in_equilibrium_with": ["solid Cs₃CdH₅ from the Materials Project", "solid Rb₃Cd₁₆ (structure by analogy)", "solid RbH from the Materials Project"]}, "unpaired_electrons": {"+3": 0, "+1": 0, "0": 1, "-1": 0}}, "ground_state": {"method": "r²SCAN", "program": "our DFT code", "energy_above_hull_meV_per_atom": 0, "magnetic_order": "none"}, "notes_on_the_results": {"notes": ["Aligned by the mean electrostatic potential, HSE06's valence-band top lies 0.46 eV below r²SCAN's, and its conduction-band bottom 0.16 eV above r²SCAN's, whose gap is 3.16 eV with the supercell's settings. Unless it is said below, a deep level stays put while those edges move, so its depth changes by that edge's shift.", "The level (+3/+1) takes more than one electron at once (negative U), and there the charge +2 lies 0.38 eV higher. The charges' crossing (+1/−1) lies 2.17 eV above the valence-band top.", "At a charge of −1, it has 4 H at 2.46 to 2.55 Å, where Cd had 4 H at 1.84 Å, and lies 0.3 Å off the site, and 3 H atoms have moved 0.7 to 0.9 Å away from the defect's site. At a charge of +1, it has 4 H at 2.61 to 3.03 Å, where Cd had 4 H at 1.84 Å (of which 1 H is now 3.78 Å away), and lies 1.0 Å off the site, and one H atom has moved 3.2 Å away from the defect's site, and two H have formed a bond of 0.76 Å. At a charge of +3, it has 5 H at 2.62 to 3.14 Å, where Cd had 4 H at 1.84 Å (of which 2 H are now 3.30 to 3.50 Å away), and lies 1.5 Å off the site, and 2 H atoms have moved 2.6 to 3.3 Å off their sites, and two H have formed a bond of 0.76 Å. At a charge of 0 the defect has the localised electron. 26% of its orbital is on one H, with 24% on another H and 32% in all on four Rb nearby. The first H's bond to Rb, of 2.95 Å, shortens by 0.22 Å, and its bond to Cs, of 3.00 Å, shortens by 0.17 Å. The H moves 0.96 Å relative to those neighbours. Of the atoms that hold it, one H and one Rb close from 3.78 to 3.06 Å. Another bond of 0.76 Å, between two H, lengthens by 0.24 Å.", "By these energies the crystal can't form from H₂ at 1000 K and 1 bar (−0.71 eV for H), so the growth that needs the least of that gas is taken, whether or not it is the best.", "At a charge of −1 at least one starting structure didn't settle, or rearranged the whole cell, and is left out.", "These further numbers aren't settled. The distortion that traps the electron costs 1.33 eV, so that its light would peak at 0.39 eV.", "At a charge of 0 the electron is loosely trapped. In our tests such ones came out up to 1.1 eV deeper than in HSE06, so that charge's energy and levels aren't settled. That charge may be the lowest in mid-gap, so the energy there isn't settled.", "These numbers aren't settled, and are only for information. The charges that came out stable are +3, +1, 0 and −1. With the Fermi level at the valence-band top, the formation energy came out at 1.78 eV at a charge of 0. A localised carrier's energy is from an orbital of the distorted cell without it, and moves with its band edge from r²SCAN to HSE06. Counted from the valence-band top, the runs put the level (+1/0) at 1.72 eV and the level (0/−1) at 2.62 eV. In mid-gap the formation energy came out at 1.78 eV.", "With the Fermi level less than 0.75 eV above the valence-band top its energy is below zero, so it would form until it had pushed the Fermi level back.", "The size correction reaches 1.8 eV, so the energy at a charge of +3 is less sure. This Rb has no valence electron left to give once the defect's charge is −1, so at +1 and +3 the further holes are on the host's atoms. Only the nearest neighbours are listed, so longer bonds may be left out. HSE06 often makes so wide a gap too narrow, by a few tenths of an eV or, in the widest, by over 2 eV, so levels may lie further from one edge or both than is given, and one just inside the true gap may be missed. The edges' error also passes into the formation energies of charged states, and of those with a shallow or localised carrier."], "on_the_method": {"known_error": "This sort of defect wasn't checked systematically, but donors' levels deeper than 0.1 eV were 0.4 eV from measured ones on average, and anion vacancies' 0.6 eV; formation energies were 0.5 eV off for Schottky and Frenkel pairs, nearly all in halides, and a like calculation of neutral oxygen vacancies was 0.8 eV off."}}, "run_times": {"this_property": ["Our DFT code, r²SCAN single point (18 atoms, 3×3×3 k-mesh): 7 s on 4 vCPUs (Intel Xeon).", "Our DFT code, HSE06 single point with band energies (18 atoms, 16 k-points, bands at 1 k-point): 44 s on 16 vCPUs (Intel Xeon).", "Our DFT code, r²SCAN single point with band energies (18 atoms, 75 k-points, bands at 4 k-points): 11 s on 4 vCPUs (Intel Xeon).", "Our DFT code, r²SCAN DFPT Γ-point phonons, permittivity and Born charges with their ground state (18 atoms, 3×3×3 k-mesh, further k-points of its own for the field's response): 42 s on 16 vCPUs (Intel Xeon).", "pydefect, finite-size charge corrections, 22 runs: 1 to 3 s each on 4 vCPUs (AMD EPYC), summing to 50 s.", "Its runs, timed or not, include those on the perfect crystal, and any on an element, but not those behind its hull of competing phases."]}}